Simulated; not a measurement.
{"formula": "VPd2Pt6", "space_group": "C2/m", "property": "orbital make-up of the electronic states", "method": {"name": "r²SCAN, with Löwdin's projections of the states", "program": "our DFT code", "known_error": "In our tests on 61 crystals, our DFT code and VASP agreed within 0.05 eV on a centre and 1 point on a share nine times in ten, but another choice of orbitals often changes a share by 10 to 60% of itself, and typically moves a centre by 0.1 eV, or by 0.3 for an early metal's d and 0.7 for a metal's p."}, "notes": ["Our DFT code projects the states on free atoms' orbitals, made orthogonal by Löwdin's method, and our own script averages over energy, so counts and shares are approximate.", "A shell's centre is the mean energy of the middle 80% of its filled states, over all its element's atoms, and its marks are the means around their 10% and 90% points. Its count includes its share of the bonds, so a formally empty shell has one too.", "Energies are from the Fermi level, and states are counted down to −12 eV, or −17 for V 3d. A shell may have gaps between its marks, so its centre is a mean and needn't be a level. Weight in a distant band can pull a mark far out, and the centre too.", "Densities of states are of both spins, and are converged to about 5%, except beside narrow peaks and in dips. Those at the Fermi level are averaged over about 0.1 eV, so beside a steep edge they take in its tail.", "The rest of the states lies in shells that aren't named, such as most elements' outer s, or in no orbital, as between the atoms. Most metals' empty p shells aren't projected on, so their neighbours' counts and shares take in part of that weight.", "These states are calculated without spin–orbit coupling, which would split Pt 5d.", "The remaining notes are on the crystal's structure and ground state.", "r²SCAN can give a metal moments that are too large, or that the real one lacks, and can choose the wrong order."], "structure": {"cell": {"a": 12.053, "b": 2.774, "c": 8.277, "beta": 103.13}, "sites": [["V", "2a", 0, 0, 0], ["Pd", "4i", 0.3395, 0, 0.7824], ["Pt", "4i", 0.0036, 0, 0.6765], ["Pt", "4i", 0.3341, 0, 0.4466], ["Pt", "4i", 0.3362, 0, 0.1055]], "relaxed_in": "r²SCAN", "starting_structure": "a calculated one from the Alexandria database"}, "values": {"filled_shells": {"V 3d": {"electrons_per_atom": 3.7, "centre_eV": -2.29, "lower_mark_eV": -5.2, "upper_mark_eV": -0.5}, "Pd 4d": {"electrons_per_atom": 9.2, "centre_eV": -3.06, "lower_mark_eV": -5.4, "upper_mark_eV": -0.9}, "Pt 5d": {"electrons_per_atom": 8.9, "centre_eV": -3.5, "lower_mark_eV": -6.0, "upper_mark_eV": -0.8}}, "states_at_the_fermi_level_per_eV_per_atom": 1.07, "mean_states_per_eV_per_atom_in_ranges_from_the_fermi_level": {"−1.5 to 0 eV": 1.18, "−0.3 to 0 eV": 1.17, "0 to 0.3 eV": 0.93, "0 to 1.5 eV": 0.7}, "shares_at_the_fermi_level_percent": {"Pt 5d": 70, "Pd 4d": 14, "V 3d": 9, "the rest": 7}, "states_at_the_fermi_level_per_eV_per_atom_of_its_element": {"V 3d": 0.83, "Pd 4d": 0.69, "Pt 5d": 1.12}}, "ground_state": {"method": "r²SCAN", "program": "our DFT code", "energy_above_hull_meV_per_atom": 58, "magnetic_order": "antiferromagnetic"}, "notes_on_the_results": {"notes": ["Within 1.5 eV of the Fermi level the density of states, per eV and atom and averaged over about 0.1 eV, is highest (1.34) at the lower end of that range. Within 1.5 eV of the Fermi level it is lowest (0.45) at +1.15 eV."]}, "run_times": {"this_property": ["Our DFT code, r²SCAN single point with density of states (18 atoms, 210 k-points, 1,056-point k-mesh for the density of states, spin-polarised): 9.8 min on 16 vCPUs (Intel Xeon)."]}}